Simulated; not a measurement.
{"series": "Capture at the levels of Cd_Ga–Zn_Ga in wurtzite GaN", "what_changes": "the charge", "about": "These values are gathered from the members' own records, and the series may have further members that aren't given here. A pair of members is compared in the methods that have both. The methods disagree on it if two put it in opposite orders, each by more than any stated margin, and it's otherwise too close to tell if one is within that margin. Signs are counted likewise. A percentage is null where the mean size is within the margin. Agreement between methods doesn't show that they're right.", "quantities": [{"quantity": "the level above the valence band, in eV", "methods_and_checks": ["DFT, in supercells of 120 to 224 sites, with the screened hybrid HSE06, r²SCAN with 1/ε∞ of exact exchange (DD-r²SCAN), the middle-range hybrid HISS and plain r²SCAN. Each has its own band edges and its own curves, along the line between the two charges' minima. A small v is a vacancy. HSE06's levels passed their lab check, missing 55 measured ones, mostly in Si, Ge and GaN, by 0.13 eV on average (10% of the gap), while HISS's and r²SCAN's failed it. HSE06's differences within a host missed by 0.14 eV, nearly their own mean size, its only three in oxides were about 0.4 eV too shallow, and no gate oxide or silicon nitride was checked."], "members": [{"member": "(0/-1)", "HSE06": 0.36, "DD-r²SCAN": 0.59, "HISS": 0.59, "r²SCAN": 0.21}, {"member": "(-1/-2)", "note": "Its own record has further notes.", "HSE06": 1.26, "DD-r²SCAN": 1.53, "HISS": 1.58, "r²SCAN": 0.94}], "agreement": {"margin": 0.03, "all methods": {"on_each_member's_sign": {"disagree": 0}, "on_each_pair's_order": {"disagree": 0}}, "DD-r²SCAN against HSE06": {"on_each_member's_sign": {"disagree": 0}, "on_each_pair's_order": {"disagree": 0}, "mean_difference": 0.25, "mean_absolute_difference_as_percent_of_the_mean_size": 30.9, "mean_absolute_difference_in_changes_between_members_as_percent_of_their_mean_size": 4.4}, "HISS against HSE06": {"on_each_member's_sign": {"disagree": 0}, "on_each_pair's_order": {"disagree": 0}, "mean_difference": 0.275, "mean_absolute_difference_as_percent_of_the_mean_size": 34.0, "mean_absolute_difference_in_changes_between_members_as_percent_of_their_mean_size": 10.0}, "r²SCAN against HSE06": {"on_each_member's_sign": {"disagree": 0}, "on_each_pair's_order": {"disagree": 0}, "mean_difference": -0.235, "mean_absolute_difference_as_percent_of_the_mean_size": 29.0, "mean_absolute_difference_in_changes_between_members_as_percent_of_their_mean_size": 18.9}}}, {"quantity": "the mean of the two charges' relaxation energies, in eV", "methods_and_checks": ["DFT, in supercells of 120 to 224 sites, with the screened hybrid HSE06, r²SCAN with 1/ε∞ of exact exchange (DD-r²SCAN), the middle-range hybrid HISS and plain r²SCAN. Each has its own band edges and its own curves, along the line between the two charges' minima. A small v is a vacancy. These missed their lab check: 20 in HSE06, mostly in GaN, were too large by 0.17 eV on average (53% of their mean), as an offset and not a factor, though changes within a host were good to 28%."], "members": [{"member": "(0/-1)", "note": "HSE06's and DD-r²SCAN's rest on an extended curve.", "HSE06": 0.35, "DD-r²SCAN": 0.39, "HISS": 0.56, "r²SCAN": 0.17}, {"member": "(-1/-2)", "note": "Its own record has further notes.", "HSE06": 0.41, "DD-r²SCAN": 0.44, "HISS": 0.56, "r²SCAN": 0.29}], "agreement": {"margin": 0.03, "all methods": {"on_each_member's_sign": {"disagree": 0}, "on_each_pair's_order": {"agree": 0, "disagree": 0}}, "DD-r²SCAN against HSE06": {"on_each_member's_sign": {"disagree": 0}, "on_each_pair's_order": {"disagree": 0}, "mean_difference": 0.035, "mean_absolute_difference_as_percent_of_the_mean_size": 9.2, "mean_absolute_difference_in_changes_between_members_as_percent_of_their_mean_size": 16.7}, "HISS against HSE06": {"on_each_member's_sign": {"disagree": 0}, "on_each_pair's_order": {"agree": 0, "disagree": 0}, "mean_difference": 0.18, "mean_absolute_difference_as_percent_of_the_mean_size": 47.4, "mean_absolute_difference_in_changes_between_members_as_percent_of_their_mean_size": 100.0}, "r²SCAN against HSE06": {"on_each_member's_sign": {"disagree": 0}, "on_each_pair's_order": {"disagree": 0}, "mean_difference": -0.15, "mean_absolute_difference_as_percent_of_the_mean_size": 39.5, "mean_absolute_difference_in_changes_between_members_as_percent_of_their_mean_size": 100.0}}}, {"quantity": "the classical barrier to capturing a hole, in eV, where the level is in the gap and the curves give one under 2.5", "methods_and_checks": ["DFT, in supercells of 120 to 224 sites, with the screened hybrid HSE06, r²SCAN with 1/ε∞ of exact exchange (DD-r²SCAN), the middle-range hybrid HISS and plain r²SCAN. Each has its own band edges and its own curves, along the line between the two charges' minima. A small v is a vacancy. These missed their lab check: half of 16 in HSE06 were 0.12 to 2.3 eV where the measured activation energy is under 0.09, so a high one doesn't show that the real capture is slow."], "members": [{"member": "(0/-1)", "note": "HSE06's, DD-r²SCAN's, HISS's and r²SCAN's rest on an extended curve.", "HSE06": 0.0, "DD-r²SCAN": 0.08, "HISS": 0.01, "r²SCAN": 0.0}, {"member": "(-1/-2)", "note": "Its own record has further notes. HSE06's, DD-r²SCAN's, HISS's and r²SCAN's rest on an extended curve."}]}]}